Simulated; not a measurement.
{"material": "amorphous Si₂N₂O", "defect": "W in place of Si", "method": "These results are calculated by density functional theory, in the hybrid HSE06 unless a key names another functional. The film is modelled by 6 periodic cells, with no surface, which were chosen from 32 for a low energy, a wide gap and few dangling bonds. First the learned potential PET-MAD-S 1.6 quenched 1 from the melt at about 60 K/ps, with springs to keep hot anions from pairing; learned NEP potentials quenched 5 from the melt at about 4 K/ps and a chosen density, with springs against gas molecules, and the learned PET-MAD-S 1.6 annealed those. r²SCAN then aged each by keeping whichever of over 100 local disturbances lowered it, and r²SCAN+rVV10 relaxed it to zero stress. Plain r²SCAN then relaxed its atoms once more. Each site is a random Si atom of a cell. The film only relaxes about the defect, and isn't melted or annealed with it, so an impurity that was there during growth may be bonded otherwise. Our plane-wave PAW DFT code relaxed each charge at fixed volume and spin, first in r²SCAN (500 eV) from distorted starts and from the neighbouring charges' structures, and then in HSE06 (450 eV) from the best of those, at the k-point (¼, ¼, ¼), with Γ too for the band edges. Spin–orbit coupling and zero-point motion are left out. Charged cells have Kumagai and Oba's correction, and vertical levels that of Gake et al., both in our own code, with the film's dielectric constants from perturbation theory in r²SCAN, at Γ in one to three of its cells.", "known_error": "In our tests, mostly on vacancies, H and main-group guests in oxides and nitrides, a site's thermodynamic level in HSE06 moved by 0.05 eV in VASP at the same structures (root mean square), by 0.2 in a cell four times as large, and by 0.2 with 60% more starts, which moved a mean of six sites by 0.1. Most hardly moved, and a few by 1 eV or more. Those starts moved HSE06's vertical levels by 0.4 eV, and formation energies in both HSE06 and r²SCAN by 0.2, apart from two sites in Si₃N₄. Where we compared them, HSE06's gaps of such cells lay from about 1.5 eV under measured ones (SiO₂ and AlN) to about 1 over (Nb₂O₅), so whether a level near an edge is in a real film's gap isn't settled.", "check_against_measurements": "We found no measured level of an identified defect in an amorphous nitride. In HSE06, eleven vertical levels in amorphous oxides were 0.9 eV from measured absorption, photoemission and detrapping energies (root mean square), which misses our bar of 0.6, though an absorption also has the attraction that these leave out. The error in a change was 1.2 eV, against 2.1 for predicting none. HSE06's thermodynamic levels in two silicate glasses failed against redox potentials in melts: under 80% of pairs were in order, and changes were worse than predicting none. A melt compensates each charge and these cells don't, and the errors follow the defect's charge, by about 1 eV for each unit.", "definitions": "A level is the Fermi level at which two relaxed charges are equal in energy, whatever barrier lies between them. A vertical level keeps the atoms of its first charge, and has no attraction between electron and hole. Each method's edges are its own highest filled and lowest empty levels of the same cell with nothing added. They can be tail states, and they and the film's own traps can lie on the miscoordinated atoms that a fast quench leaves. U is the level at which a charge gains an electron less that at which it loses one. It is given only at sites where every carrier is on or beside the defect, and the spin on the W changes in both steps with no bond between anions made or broken, so its mean needn't be the difference of the mean levels. A carrier counts as spread if under about half of it lies in a sphere of 15 atoms' volume. So small a cell can't hold a shallow, hydrogen-like state. A state with no unpaired electron is spin-restricted. Each method has its own state of each charge, which is the lowest that it found, except that one with a spread carrier has to be 0.7 eV lower to count, and one with a carrier trapped elsewhere 0.5 eV. Charges that weren't tried can be lower, as the film itself can trap further carriers. A bond is any contact within 0.45 Å of the covalent radii's sum that no third atom bridges at over 80°. Formation energies have the Fermi level at the method's own valence edge, and exchange atoms with bcc W and Si. They leave out what the glass itself gained, where undoing the defect shows a gain. If the W held all the change, its formal valence would be the charge plus 4. An atom's spin or share is that in its Voronoi cell.", "charges_tried": ["+2", "+1", "0", "−1"], "site": "1 of 6", "place_angstrom": [3.47, 8.23, 9.07], "bonds_of_the_Si_that_was_there_in_r2scan": "N at 1.69, N at 1.73, N at 1.75, N at 1.83 Å", "the_host_cells_atoms_by_number_of_bonds_in_r2scan": {"N": {"3": 44}, "O": {"2": 22}, "Si": {"4": 44}}, "structure_before_relaxing_made_from_the_r2scan_host": {"lattice_angstrom": [[11.022, -0.137, 0.061], [-0.137, 10.921, 0.035], [0.061, 0.035, 10.791]], "positions_angstrom": {"N1": [3.45, 0.89, 3.95], "N2": [7.99, 3.3, 9.17], "N3": [1.53, 9.65, 4.34], "N4": [6.12, 5.06, 7.89], "N5": [3.49, 0.44, 9.02], "N6": [10.26, 2.83, 3.14], "N7": [5.55, 7.4, 6.23], "N8": [6.37, 1.04, 4.39], "N9": [5.03, 4.61, 10.49], "N10": [3.64, 9.05, 10.58], "N11": [4.93, 0.68, 6.58], "N12": [4.88, 2.7, 8.5], "N13": [4.54, 2.79, 2.05], "N14": [6.62, 2.12, 0.44], "N15": [1.38, 8.79, 1.58], "N16": [0.16, 9.2, 6.72], "N17": [6.08, 4.74, 2.17], "N18": [4.64, 6.94, 9.14], "N19": [0.5, 1.02, 10.42], "N20": [4.67, 9.4, 4.94], "N21": [1.73, 7.89, 9.53], "N22": [10.86, 1.03, 7.78], "N23": [0.22, 6.28, 5.93], "N24": [6.95, 2.76, 6.6], "N25": [2.53, 2.38, 7.16], "N26": [7.3, 9.43, 4.46], "N27": [10.36, 9.59, 9.31], "N28": [8.84, 5.11, 7.34], "N29": [10.56, 7.89, 3.03], "N30": [3.05, 0.75, 0.91], "N31": [2.53, 7.8, 6.18], "N32": [8.3, 6.75, 2.13], "N33": [10.37, 7.36, 0.24], "N34": [9.1, 0.98, 10.05], "N35": [9.21, 7.87, 5.26], "N36": [0.75, 1.43, 5.12], "N37": [8.6, 5.72, 10.04], "N38": [2.05, 6.96, 3.7], "N39": [0.64, 3.85, 7.04], "N40": [9.26, 0.19, 4.24], "N41": [9.79, 4.44, 0.94], "N42": [3.1, 6.57, 0.95], "N43": [4.09, 9.12, 7.78], "N44": [10.11, 7.2, 8.21], "O45": [8.88, 10.09, 6.84], "O46": [9.87, 9.85, 1.2], "O47": [10.54, 3.34, 9.5], "O48": [2.37, 10.61, 6.56], "O49": [6.84, 0.93, 8.58], "O50": [6.06, 7.17, 3.55], "O51": [3.49, 4.93, 3.18], "O52": [5.25, 3.57, 4.64], "O53": [3.29, 4.76, 8.22], "O54": [2.64, 5.07, 5.75], "O55": [0.96, 5.16, 2.22], "O56": [7.74, 3.3, 3.99], "O57": [2.48, 2.73, 9.91], "O58": [1.22, 2.88, 1.32], "O59": [0.76, 0.7, 2.84], "O60": [7.61, 0.08, 2.02], "O61": [5.17, 0.2, 2.26], "O62": [9.73, 3.52, 5.61], "O63": [5.55, 10.76, 10.72], "O64": [5.86, 6.99, 0.84], "O65": [9.43, 5.41, 3.97], "O66": [7.38, 7.38, 8.23], "Si67": [5.92, 6.76, 7.84], "Si68": [9.25, 3.81, 4.11], "Si69": [10.39, 4.69, 6.56], "Si70": [5.65, 3.52, 0.91], "Si71": [5.9, 1.73, 7.52], "Si72": [6.59, 2.67, 4.93], "Si73": [6.59, 6.4, 2.18], "Si74": [6.31, 0.56, 1.16], "Si75": [4.82, 4.06, 3.15], "Si76": [1.79, 0.45, 4.12], "Si77": [10.37, 7.54, 6.53], "Si78": [-0.01, 8.1, 9.4], "Si79": [3.89, 10.71, 10.58], "Si80": [7.62, 0.06, 3.66], "Si81": [3.29, 2.1, 8.67], "Si82": [8.79, 9.6, 5.28], "Si83": [3.92, 1.23, 2.32], "Si84": [9.26, 6.14, 0.75], "Si85": [4.81, 4.37, 8.78], "Si86": [4.87, 0.24, 4.88], "Si87": [9.22, 4.12, 10.12], "Si88": [6.03, 8.3, 4.73], "Si89": [10.08, 10.69, 10.61], "Si90": [1.87, 6.44, 5.35], "Si91": [4.15, 8.36, 6.25], "Si92": [1.65, 9.28, 5.99], "Si93": [9.28, 7.0, 3.66], "Si94": [0.86, 2.12, 6.69], "Si95": [7.5, 4.04, 7.65], "Si96": [10.61, 1.26, 3.86], "Si97": [2.34, 4.12, 7.06], "Si98": [3.67, 10.72, 7.55], "Si99": [4.69, 6.29, 10.82], "Si100": [10.53, 1.73, 9.34], "Si101": [10.69, 8.48, 1.47], "Si102": [2.33, 8.04, 0.41], "Si103": [8.66, 6.42, 8.5], "Si104": [7.6, 1.76, 9.76], "Si105": [0.05, 3.86, 1.82], "Si106": [10.28, 10.24, 7.7], "Si107": [1.23, 8.39, 3.25], "Si108": [1.76, 1.75, 0.3], "Si109": [2.42, 5.86, 2.42], "W110": [3.47, 8.23, 9.07]}}, "gap_in_hse06_ev": 5.14, "gap_in_r2scan_ev": 4.16, "levels": [{"charges": "+2/+1", "above_valence_edge_in_hse06_ev": 0.75, "below_conduction_edge_in_hse06_ev": 4.39, "above_valence_edge_in_r2scan_ev": 0.27}, {"charges": "+1/0", "above_valence_edge_in_hse06_ev": 2.24, "below_conduction_edge_in_hse06_ev": 2.9, "above_valence_edge_in_r2scan_ev": 1.7}, {"charges": "0/−1", "above_valence_edge_in_hse06_ev": 3.43, "below_conduction_edge_in_hse06_ev": 1.7, "above_valence_edge_in_r2scan_ev": 2.71}], "vertical_levels": [{"from_charge": "+2", "to_charge": "+1", "above_valence_edge_in_hse06_ev": 1.71, "below_conduction_edge_in_hse06_ev": 3.43}, {"from_charge": "+1", "to_charge": "+2", "above_valence_edge_in_hse06_ev": -0.05, "below_conduction_edge_in_hse06_ev": 5.19, "notes_on_hse06": ["Here it lies within the valence band."]}, {"from_charge": "+1", "to_charge": "0", "above_valence_edge_in_hse06_ev": 3.09, "below_conduction_edge_in_hse06_ev": 2.05}, {"from_charge": "0", "to_charge": "+1", "above_valence_edge_in_hse06_ev": 1.36, "below_conduction_edge_in_hse06_ev": 3.77}, {"from_charge": "0", "to_charge": "−1", "above_valence_edge_in_hse06_ev": 4.6, "below_conduction_edge_in_hse06_ev": 0.53}, {"from_charge": "−1", "to_charge": "0", "above_valence_edge_in_hse06_ev": 1.89, "below_conduction_edge_in_hse06_ev": 3.24}], "u_by_charge_in_hse06_ev": {"+1": 1.49, "0": 1.19}, "states_in_hse06": [{"charge": "+2", "unpaired_electrons": 0, "lowest_of_the_charges_tried_at_fermi_levels": "below 0.75 eV", "formation_energy_in_r2scan_ev": 1.93, "correction_included_in_hse06_ev": 1.41, "bonds_of_the_added_W": "N at 1.83, N at 1.85, N at 1.85, N at 1.95, N at 2.69 Å", "unpaired_electrons_tried_in_either_method": [0, 2], "starts": {"HSE06": 1, "r²SCAN": 15}, "largest_force_ev_per_angstrom": 0.02, "relaxed_positions_of_atoms_that_moved_over_0.15_angstrom": {"N10": [3.51, 9.06, 10.49], "N21": [1.55, 7.78, 9.58], "N31": [2.56, 7.83, 6.32], "N43": [4.21, 9.22, 7.68], "Si78": [-0.2, 8.12, 9.45], "W110": [3.32, 8.16, 8.88]}}, {"charge": "+1", "unpaired_electrons": 1, "carriers": "on or beside the defect", "lowest_of_the_charges_tried_at_fermi_levels": "above 0.75 eV and below 2.24 eV", "formation_energy_in_r2scan_ev": 2.2, "correction_included_in_hse06_ev": 0.44, "bonds_of_the_added_W": "N at 1.86, N at 1.91, N at 1.95, N at 2.00, N at 2.48 Å", "atoms_with_most_spin": [{"atom": "W110", "spin": 0.73}], "unpaired_electrons_tried_in_either_method": [1], "starts": {"HSE06": 1, "r²SCAN": 7}, "largest_force_ev_per_angstrom": 0.031, "relaxed_positions_of_atoms_that_moved_over_0.15_angstrom": {"N10": [3.43, 9.04, 10.36], "N21": [1.48, 7.73, 9.61], "N31": [2.57, 7.83, 6.37], "N33": [10.2, 7.42, 0.3], "N43": [4.24, 9.24, 7.69], "Si78": [-0.2, 8.11, 9.46], "W110": [3.26, 7.97, 8.74]}}, {"charge": "0", "unpaired_electrons": 2, "carriers": "on or beside the defect", "lowest_of_the_charges_tried_at_fermi_levels": "above 2.24 eV and below 3.43 eV", "formation_energy_in_r2scan_ev": 3.9, "bonds_of_the_added_W": "N at 1.94, N at 1.97, N at 1.99, N at 2.06, N at 2.47 Å", "atoms_with_most_spin": [{"atom": "W110", "spin": 1.42}], "other_minima": [{"uncorrected_energy_over_this_in_hse06_ev": 0.22, "unpaired_electrons": 0}], "unpaired_electrons_tried_in_either_method": [0, 2], "starts": {"HSE06": 2, "r²SCAN": 11}, "largest_force_ev_per_angstrom": 0.013, "relaxed_positions_of_atoms_that_moved_over_0.15_angstrom": {"N10": [3.52, 9.01, 10.45], "N18": [4.7, 6.78, 9.09], "N21": [1.45, 7.8, 9.64], "N33": [10.17, 7.43, 0.3], "N43": [4.27, 9.25, 7.7], "Si78": [-0.22, 8.12, 9.47], "W110": [3.19, 7.99, 8.7]}}, {"charge": "−1", "unpaired_electrons": 1, "carriers": "on or beside the defect", "lowest_of_the_charges_tried_at_fermi_levels": "above 3.43 eV", "formation_energy_in_r2scan_ev": 6.61, "correction_included_in_hse06_ev": 0.08, "bonds_of_the_added_W": "N at 1.91, N at 2.02, N at 2.02, N at 2.03, Si at 2.59, N at 2.75 Å", "atoms_with_most_spin": [{"atom": "W110", "spin": 0.74}], "other_minima": [{"uncorrected_energy_over_this_in_hse06_ev": 0.04, "unpaired_electrons": 3}, {"uncorrected_energy_over_this_in_hse06_ev": 0.29, "unpaired_electrons": 1}], "unpaired_electrons_tried_in_either_method": [1, 3], "starts": {"HSE06": 3, "r²SCAN": 16}, "largest_force_ev_per_angstrom": 0.031, "relaxed_positions_of_atoms_that_moved_over_0.15_angstrom": {"N4": [6.29, 4.95, 7.65], "N5": [3.65, 0.51, 9.03], "N7": [5.68, 7.42, 5.93], "N9": [4.95, 4.75, 10.4], "N12": [4.9, 2.88, 8.4], "N18": [4.64, 6.5, 8.28], "N21": [1.55, 7.75, 9.69], "N24": [7.07, 2.66, 6.55], "N31": [2.64, 7.82, 6.35], "N33": [10.23, 7.4, 0.31], "N38": [1.98, 6.98, 3.85], "N42": [3.02, 6.61, 1.21], "N43": [4.42, 9.14, 7.82], "O48": [2.46, 10.55, 6.69], "O50": [5.92, 7.33, 3.31], "O53": [3.11, 4.63, 8.33], "O66": [7.4, 7.32, 8.04], "Si67": [6.08, 6.61, 7.4], "Si70": [5.53, 3.62, 0.81], "Si73": [6.51, 6.46, 2.06], "Si78": [-0.13, 8.08, 9.48], "Si85": [4.81, 4.66, 8.63], "Si88": [6.01, 8.39, 4.53], "Si90": [1.9, 6.46, 5.5], "Si91": [4.32, 8.4, 6.27], "Si95": [7.63, 3.94, 7.59], "Si98": [3.84, 10.69, 7.6], "Si99": [4.46, 6.4, 10.89], "Si109": [2.37, 5.86, 2.6], "W110": [3.44, 7.81, 8.98]}}]}